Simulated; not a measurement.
{"series": "Ions by the loss of CO from MMe3(CO), in the gas", "what_changes": "the central atom, M", "about": "These values are gathered from the members' own records, and the series may have further members that aren't given here. A pair of members is compared in the methods that have both. The methods disagree on it if two put it in opposite orders, each by more than any stated margin, and it's otherwise too close to tell if one is within that margin. Signs are counted likewise. A percentage is null where the mean size is within the margin. Agreement between methods doesn't show that they're right.", "quantities": [{"quantity": "the threshold at 0 K of dissociative ionisation, in eV", "methods_and_checks": ["A threshold is the least energy that an electron has to bring for the parts at rest, with no barrier or resonance calculated, and a negative one means that the step gives out energy. Single points in PySCF, in a triple-zeta basis with diffuse functions (quadruple zeta for CCSD(T)), on ωB97X-D3(BJ) structures, with a shared spin–orbit shift and, unless the value is vertical, zero-point energy. A member may never have been made. Each ion has the lowest form that any start reached. Other isomers weren't searched for, and may lie lower. The check that follows covers only the members that are marked as within it. On 16 measured thresholds of dissociative ionisation (of halomethanes, three hydrides and three carbonyls), ωB97M-V is off by a mean of 0.25 eV (2.1%), which passes the limit of 3% that was set beforehand, as do its trends."], "members": [{"member": "e⁻ + AlMe3(CO) → AlMe3⁺ + CO + 2 e⁻", "ωB97M-V": 9.16, "PBE0-D3(BJ)": 9.09, "r²SCAN-D4": 9.03, "B2GP-PLYP-D3(BJ)": 9.13, "CCSD(T)": 9.26}, {"member": "e⁻ + GaMe3(CO) → GaMe3⁺ + CO + 2 e⁻", "ωB97M-V": 8.73, "PBE0-D3(BJ)": 8.63, "r²SCAN-D4": 8.55, "B2GP-PLYP-D3(BJ)": 8.71, "CCSD(T)": 8.83}, {"member": "e⁻ + InMe3(CO) → InMe3⁺ + CO + 2 e⁻", "ωB97M-V": 8.23, "PBE0-D3(BJ)": 8.08, "r²SCAN-D4": 7.97, "B2GP-PLYP-D3(BJ)": 8.15, "CCSD(T)": 8.27}], "agreement": {"margin": 0.05, "all methods": {"on_each_member's_sign": {"agree": 3, "disagree": 0}, "on_each_pair's_order": {"agree": 3, "disagree": 0}}, "PBE0-D3(BJ) against ωB97M-V": {"on_each_member's_sign": {"agree": 3, "disagree": 0}, "on_each_pair's_order": {"agree": 3, "disagree": 0}, "mean_difference": -0.107, "mean_absolute_difference_as_percent_of_the_mean_size": 1.2, "mean_absolute_difference_in_changes_between_members_as_percent_of_their_mean_size": 8.6}, "r²SCAN-D4 against ωB97M-V": {"on_each_member's_sign": {"agree": 3, "disagree": 0}, "on_each_pair's_order": {"agree": 3, "disagree": 0}, "mean_difference": -0.19, "mean_absolute_difference_as_percent_of_the_mean_size": 2.2, "mean_absolute_difference_in_changes_between_members_as_percent_of_their_mean_size": 14.0}, "B2GP-PLYP-D3(BJ) against ωB97M-V": {"on_each_member's_sign": {"agree": 3, "disagree": 0}, "on_each_pair's_order": {"agree": 3, "disagree": 0}, "mean_difference": -0.0433, "mean_absolute_difference_as_percent_of_the_mean_size": 0.5, "mean_absolute_difference_in_changes_between_members_as_percent_of_their_mean_size": 6.5}, "CCSD(T) against ωB97M-V": {"on_each_member's_sign": {"agree": 3, "disagree": 0}, "on_each_pair's_order": {"agree": 3, "disagree": 0}, "mean_difference": 0.08, "mean_absolute_difference_as_percent_of_the_mean_size": 0.9, "mean_absolute_difference_in_changes_between_members_as_percent_of_their_mean_size": 6.5}}}, {"quantity": "the threshold at 0 K of dissociative attachment, with the electron on what remains, in eV", "methods_and_checks": ["A threshold is the least energy that an electron has to bring for the parts at rest, with no barrier or resonance calculated, and a negative one means that the step gives out energy. Single points in PySCF, in a triple-zeta basis with diffuse functions (quadruple zeta for CCSD(T)), on ωB97X-D3(BJ) structures, with a shared spin–orbit shift and, unless the value is vertical, zero-point energy. A member may never have been made. Each ion has the lowest form that any start reached. Other isomers weren't searched for, and may lie lower. Thresholds of attachment aren't checked against measurements."], "members": [{"member": "e⁻ + AlMe3(CO) → AlMe3⁻ + CO", "ωB97M-V": 0.46, "PBE0-D3(BJ)": 0.35, "r²SCAN-D4": 0.32, "B2GP-PLYP-D3(BJ)": 0.41, "CCSD(T)": 0.31}, {"member": "e⁻ + GaMe3(CO) → GaMe3⁻ + CO", "ωB97M-V": 0.35, "PBE0-D3(BJ)": 0.31, "r²SCAN-D4": 0.24, "B2GP-PLYP-D3(BJ)": 0.37, "CCSD(T)": 0.28}, {"member": "e⁻ + InMe3(CO) → InMe3⁻ + CO", "ωB97M-V": -0.04, "PBE0-D3(BJ)": -0.06, "r²SCAN-D4": -0.15, "B2GP-PLYP-D3(BJ)": -0.01, "CCSD(T)": -0.1}], "agreement": {"margin": 0.05, "all methods": {"on_each_member's_sign": {"agree": 2, "disagree": 0, "too_close_to_tell": 1}, "on_each_pair's_order": {"agree": 2, "disagree": 0, "too_close_to_tell": 1}}, "PBE0-D3(BJ) against ωB97M-V": {"on_each_member's_sign": {"agree": 2, "disagree": 0, "too_close_to_tell": 1}, "on_each_pair's_order": {"agree": 2, "disagree": 0, "too_close_to_tell": 1}, "mean_difference": -0.0567, "mean_absolute_difference_as_percent_of_the_mean_size": 20.0, "mean_absolute_difference_in_changes_between_members_as_percent_of_their_mean_size": 18.0}, "r²SCAN-D4 against ωB97M-V": {"on_each_member's_sign": {"agree": 2, "disagree": 0, "too_close_to_tell": 1}, "on_each_pair's_order": {"agree": 3, "disagree": 0}, "mean_difference": -0.12, "mean_absolute_difference_as_percent_of_the_mean_size": 42.4, "mean_absolute_difference_in_changes_between_members_as_percent_of_their_mean_size": 6.0}, "B2GP-PLYP-D3(BJ) against ωB97M-V": {"on_each_member's_sign": {"agree": 2, "disagree": 0, "too_close_to_tell": 1}, "on_each_pair's_order": {"agree": 2, "disagree": 0, "too_close_to_tell": 1}, "mean_difference": 0.0, "mean_absolute_difference_as_percent_of_the_mean_size": 11.8, "mean_absolute_difference_in_changes_between_members_as_percent_of_their_mean_size": 16.0}, "CCSD(T) against ωB97M-V": {"on_each_member's_sign": {"agree": 2, "disagree": 0, "too_close_to_tell": 1}, "on_each_pair's_order": {"agree": 2, "disagree": 0, "too_close_to_tell": 1}, "mean_difference": -0.0933, "mean_absolute_difference_as_percent_of_the_mean_size": 32.9, "mean_absolute_difference_in_changes_between_members_as_percent_of_their_mean_size": 18.0}}}]}